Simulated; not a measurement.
{"formula": "AgIn", "space_group": "P-6m2", "property": "plasma frequency and Fermi velocity", "method": {"name": "r²SCAN", "program": "The DFT code and BoltzTraP2 26.3.1", "known_error": "In our tests on 28 metals, its plasma frequencies missed the measured ones by 13% in the median and were mostly too high, most of all in the magnets Fe and FeSn, at 1.7 and 2.6 times the measured."}, "notes": ["BoltzTraP2 interpolated the bands from 352 irreducible k-points. The sums over the Fermi surface are at 300 K, without spin–orbit coupling. The plasma frequency is Drude's, unscreened. All electrons are taken to have one mean free path λ, which isn't calculated. Correlations that make electrons heavier are left out."], "values": {"plasma_frequency_eV": 7.64, "rms_fermi_velocity_1e5_m_per_s": 12.9, "resistivity_times_mean_free_path_1e-16_ohm_m2": 11.5, "lowest_plasma_frequency_eV": 7.4, "highest_plasma_frequency_eV": 7.76, "resistivity_times_mean_free_path_along_best_axis_1e-16_ohm_m2": 11.3, "resistivity_times_mean_free_path_along_worst_axis_1e-16_ohm_m2": 11.9}, "structure": {"cell": {"a": 3.21, "c": 4.607}, "sites": [["Ag", "1a", 0, 0, 0], ["In", "1d", "1/3", "2/3", 0.5]], "relaxed_in": "r²SCAN", "starting_structure": "a calculated one from the Alexandria database"}, "ground_state": {"method": "r²SCAN", "program": "dft", "energy_above_hull_meV_per_atom": 71, "magnetic_order": "none"}, "notes_on_the_results": {"notes": ["The plasma frequency is 7.76 eV in the ab plane and 7.40 along c, with a root mean square of 7.64. On their own k-mesh, these sums have 0.27 states per eV and atom at the Fermi level.", "The resistivity times λ is 11.3 × 10⁻¹⁶ Ω m² in the ab plane and 11.9 along c, with a harmonic mean of 11.5.", "The remaining notes are on the crystal's structure and ground state.", "Another structure of this formula, one from Alexandria in space group Pnma, lies 36 meV per atom below the crystal."]}, "run_times": {"this_property": ["r²SCAN single point with band energies, 3 runs (2 atoms, 1,296 k-points): from 12 s (bands at 162 k-points) to 13 s (bands at 320 k-points) on 4 vCPUs (Intel Xeon), summing to 38 s.", "BoltzTraP2, band interpolation and Boltzmann transport, 2 runs (2 atoms, 2 bands): 5 s (162 irreducible k-points) and 5 s (352 irreducible k-points) on 4 vCPUs (AMD EPYC).", "Together these used 3.2 vCPU-minutes."]}}